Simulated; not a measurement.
{"material": "amorphous Hf₀.₇Sm₀.₃O₁.₈₅ on GaN", "family": "amorphous insulators on GaN and silicon carbide", "design": {"channel": "GaN", "host": "Hf", "guest": "Sm", "share": 0.3, "nitrogen": 0}, "what": "one periodic stack of amorphous Hf₀.₇Sm₀.₃O₁.₈₅ and GaN(0001), with two interfaces", "formula": "Ga120Hf24Sm10H18N120O72", "method": "Quenched from the melt with the learned potential PET-MAD, and partly relaxed in r²SCAN (our DFT code) with the channel's inner planes held. The barriers use this stack's line-up, HSE06 edges for the channel, and dielectric-dependent PBE0 edges for the vibrating glass. The channel is two mirrored halves, whose backs are capped with hydrogen and face each other across a gap.", "check_against_measurements": {"summary": "Barriers for holes were compared with 18 photoemission values from three groups, mostly of simple oxides on GaN. A change of insulator within one group's values was 0.63 eV off, against 1.03 eV for predicting no change, but among the metal oxides alone it was hardly better than predicting no change. Barriers for electrons failed the same check (1.6 eV off, no better than no change), and oxynitrides, the interface's own dipole and the other properties are unchecked.", "properties": {"barrier for holes": {"bar": "missed, with an error in a change of 0.63 eV, where 0.5 was allowed and predicting no change gives 1.03", "least_change_taken_as_resolved": "0.65 eV"}}, "failed": {"barrier for electrons": "an error in a change of 1.63 eV, against a bar of 0.50 and 1.60 for predicting no change"}}, "known_limit": "Against 12 measured cases on GaN and SiC, ten of this method's conduction edges were within about 0.8 eV, as often high as low. MgO's was about 3 eV too low, and that of an oxide of Al and Ti 1.5 eV too high. So a change in the barrier for electrons between insulators was no better than predicting none. Where our DFT code holds a lanthanide's 4f shell in the core, it uses pslibrary's PAW files with an added f projector. That projector was set by agreement with VASP, so a repeat in VASP isn't wholly independent.", "caveats": ["The learned potential treated Sm as Y. DFT has Sm with its 4f shell in the core, so the edges leave out any 4f levels.", "By our own rule, a cell is partly crystallised if its cations' strongest Bragg peak is over half a perfect crystal's. Glassy ones have 0.15 to 0.4 of it, and some lie between.", "The hybrid's gaps of these glasses can miss those of real films by about 2 eV either way. Silica's is 9.9 eV against a measured 8.9 (Afanas'ev and Stesmans, 2000), and MgO's barriers on GaN are 2.3 eV for holes and 0.1 for electrons, against a measured 1.2 and 2.8 (Supardan and colleagues, 2019)."], "against_photoemission": "This very pair wasn't compared. In the check's HfO₂ on GaN, the barrier for holes is 0.31 eV above the median of 2 series of measurements (whose values span 1.3 eV). This design may miss by another amount.", "quench_ps": 13.8, "partly_crystallised": false, "strongest_bragg_peak_of_the_cations": 0.383, "barriers_ev": {"electrons": 1.978, "holes": 0.903}, "r2scan_gap_at_one_k_point_ev": 2.357, "largest_force_left_ev_angstrom": 0.062, "structure_from_learned_potential": {"lattice_angstrom": [[9.567, 5.524, 0.0], [-9.567, 5.524, 0.0], [0.0, 0.0, 44.496]], "sites_fractional": [["Ga", 0.0081, 0.5041, 0.632], ["Ga", 0.1741, 0.842, 0.6319], ["Ga", 0.0013, 0.0014, 0.6307], ["Ga", 0.1748, 0.3429, 0.6288], ["Ga", 0.3373, 0.6709, 0.6284], ["Ga", 0.3367, 0.1746, 0.6301], ["Ga", 0.5072, 0.5049, 0.6325], ["Ga", 0.6685, 0.8356, 0.628], ["Ga", 0.5067, 0.0069, 0.6295], ["Ga", 0.6745, 0.3386, 0.632], ["Ga", 0.8391, 0.6697, 0.6305], ["Ga", 0.8401, 0.167, 0.6314], ["N", 0.1701, 0.6725, 0.6163], ["N", 0.3392, 0.007, 0.6164], ["N", 0.1667, 0.1703, 0.616], ["N", 0.3436, 0.5068, 0.6154], ["N", 0.5025, 0.8386, 0.6151], ["N", 0.5075, 0.3389, 0.6169], ["N", 0.6727, 0.6698, 0.6161], ["N", 0.8368, 0.002, 0.6154], ["N", 0.6747, 0.1717, 0.6165], ["N", 0.8412, 0.5037, 0.6169], ["N", 0.005, 0.8372, 0.6167], ["N", 0.0032, 0.3368, 0.6167], ["Ga", 0.1664, 0.6674, 0.5724], ["Ga", 0.3338, 0.0006, 0.5724], ["Ga", 0.1663, 0.1667, 0.5722], ["Ga", 0.3354, 0.5009, 0.5719], ["Ga", 0.5002, 0.8342, 0.5715], ["Ga", 0.5015, 0.3344, 0.5728], ["Ga", 0.6672, 0.6663, 0.5723], ["Ga", 0.8342, 0.0008, 0.5719], ["Ga", 0.668, 0.1677, 0.5726], ["Ga", 0.8344, 0.5001, 0.5728], ["Ga", 0.0007, 0.8338, 0.5726], ["Ga", 0.9998, 0.3338, 0.5725], ["N", 0.0, 0.5, 0.5578], ["N", 0.1667, 0.8333, 0.5578], ["N", 0.0, 0.0, 0.5578], ["N", 0.1667, 0.3333, 0.5578], ["N", 0.3333, 0.6667, 0.5578], ["N", 0.3333, 0.1667, 0.5578], ["N", 0.5, 0.5, 0.5578], ["N", 0.6667, 0.8333, 0.5578], ["N", 0.5, 0.0, 0.5578], ["N", 0.6667, 0.3333, 0.5578], ["N", 0.8333, 0.6667, 0.5578], ["N", 0.8333, 0.1667, 0.5578], ["Ga", 0.0, 0.5, 0.5138], ["Ga", 0.1667, 0.8333, 0.5138], ["Ga", 0.0, 0.0, 0.5138], ["Ga", 0.1667, 0.3333, 0.5138], ["Ga", 0.3333, 0.6667, 0.5138], ["Ga", 0.3333, 0.1667, 0.5138], ["Ga", 0.5, 0.5, 0.5138], ["Ga", 0.6667, 0.8333, 0.5138], ["Ga", 0.5, 0.0, 0.5138], ["Ga", 0.6667, 0.3333, 0.5138], ["Ga", 0.8333, 0.6667, 0.5138], ["Ga", 0.8333, 0.1667, 0.5138], ["N", 0.1667, 0.6667, 0.4994], ["N", 0.3333, 1.0, 0.4994], ["N", 0.1667, 0.1667, 0.4994], ["N", 0.3333, 0.5, 0.4994], ["N", 0.5, 0.8333, 0.4994], ["N", 0.5, 0.3333, 0.4994], ["N", 0.6667, 0.6667, 0.4994], ["N", 0.8333, 1.0, 0.4994], ["N", 0.6667, 0.1667, 0.4994], ["N", 0.8333, 0.5, 0.4994], ["N", 0.0, 0.8333, 0.4994], ["N", 1.0, 0.3333, 0.4994], ["Ga", 0.1667, 0.6667, 0.4555], ["Ga", 0.3333, 1.0, 0.4555], ["Ga", 0.1667, 0.1667, 0.4555], ["Ga", 0.3333, 0.5, 0.4555], ["Ga", 0.5, 0.8333, 0.4555], ["Ga", 0.5, 0.3333, 0.4555], ["Ga", 0.6667, 0.6667, 0.4555], ["Ga", 0.8333, 1.0, 0.4555], ["Ga", 0.6667, 0.1667, 0.4555], ["Ga", 0.8333, 0.5, 0.4555], ["Ga", 0.0, 0.8333, 0.4555], ["Ga", 1.0, 0.3333, 0.4555], ["N", 0.0, 0.5, 0.4411], ["N", 0.1667, 0.8333, 0.4411], ["N", 0.0, 0.0, 0.4411], ["N", 0.1667, 0.3333, 0.4411], ["N", 0.3333, 0.6667, 0.4411], ["N", 0.3333, 0.1667, 0.4411], ["N", 0.5, 0.5, 0.4411], ["N", 0.6667, 0.8333, 0.4411], ["N", 0.5, 0.0, 0.4411], ["N", 0.6667, 0.3333, 0.4411], ["N", 0.8333, 0.6667, 0.4411], ["N", 0.8333, 0.1667, 0.4411], ["Ga", 0.0, 0.5, 0.3971], ["Ga", 0.1667, 0.8333, 0.3971], ["Ga", 0.0, 0.0, 0.3971], ["Ga", 0.1667, 0.3333, 0.3971], ["Ga", 0.3333, 0.6667, 0.3971], ["Ga", 0.3333, 0.1667, 0.3971], ["Ga", 0.5, 0.5, 0.3971], ["Ga", 0.6667, 0.8333, 0.3971], ["Ga", 0.5, 0.0, 0.3971], ["Ga", 0.6667, 0.3333, 0.3971], ["Ga", 0.8333, 0.6667, 0.3971], ["Ga", 0.8333, 0.1667, 0.3971], ["N", 0.1667, 0.6667, 0.3827], ["N", 0.3333, 1.0, 0.3827], ["N", 0.1667, 0.1667, 0.3827], ["N", 0.3333, 0.5, 0.3827], ["N", 0.5, 0.8333, 0.3827], ["N", 0.5, 0.3333, 0.3827], ["N", 0.6667, 0.6667, 0.3827], ["N", 0.8333, 1.0, 0.3827], ["N", 0.6667, 0.1667, 0.3827], ["N", 0.8333, 0.5, 0.3827], ["N", 0.0, 0.8333, 0.3827], ["N", 1.0, 0.3333, 0.3827], ["H", 0.3333, 1.0, 0.3598], ["H", 0.1667, 0.1667, 0.3598], ["H", 0.3333, 0.5, 0.3598], ["H", 0.5, 0.8333, 0.3598], ["H", 0.6667, 0.6667, 0.3598], ["H", 0.6667, 0.1667, 0.3598], ["H", 0.8333, 0.5, 0.3598], ["H", 0.0, 0.8333, 0.3598], ["H", 1.0, 0.3333, 0.3598], ["Ga", 0.9939, 0.4995, 0.0033], ["Ga", 0.1582, 0.8271, 0.9973], ["Ga", 0.9959, 0.9966, 0.001], ["Ga", 0.1513, 0.3283, 0.9996], ["Ga", 0.3211, 0.6599, 0.9995], ["Ga", 0.3281, 0.1696, 0.9987], ["Ga", 0.4968, 0.4939, 0.001], ["Ga", 0.6574, 0.8254, 0.996], ["Ga", 0.4931, 0.9948, 0.0072], ["Ga", 0.6711, 0.3294, 1.0], ["Ga", 0.8288, 0.6678, 0.9992], ["Ga", 0.8251, 0.1506, 0.0011], ["N", 0.1621, 0.6671, 0.0154], ["N", 0.3256, 0.9975, 0.0123], ["N", 0.1605, 0.166, 0.015], ["N", 0.3255, 0.4937, 0.0133], ["N", 0.4922, 0.8267, 0.0137], ["N", 0.5011, 0.3276, 0.014], ["N", 0.6614, 0.6654, 0.0141], ["N", 0.8242, 0.9862, 0.0145], ["N", 0.6619, 0.1599, 0.0152], ["N", 0.8274, 0.5015, 0.0152], ["N", 0.9975, 0.8306, 0.0143], ["N", 0.9861, 0.3264, 0.0156], ["Ga", 0.1667, 0.6676, 0.0587], ["Ga", 0.33, 0.9997, 0.0583], ["Ga", 0.1658, 0.1669, 0.0583], ["Ga", 0.3321, 0.4987, 0.0578], ["Ga", 0.5, 0.8306, 0.0585], ["Ga", 0.5004, 0.3326, 0.058], ["Ga", 0.6669, 0.6674, 0.0578], ["Ga", 0.832, 0.9974, 0.0582], ["Ga", 0.6679, 0.1677, 0.0594], ["Ga", 0.8323, 0.5009, 0.0587], ["Ga", 0.9996, 0.8325, 0.058], ["Ga", 0.9989, 0.3323, 0.0588], ["N", 0.0, 0.5, 0.0728], ["N", 0.1667, 0.8333, 0.0728], ["N", 0.0, 0.0, 0.0728], ["N", 0.1667, 0.3333, 0.0728], ["N", 0.3333, 0.6667, 0.0728], ["N", 0.3333, 0.1667, 0.0728], ["N", 0.5, 0.5, 0.0728], ["N", 0.6667, 0.8333, 0.0728], ["N", 0.5, 0.0, 0.0728], ["N", 0.6667, 0.3333, 0.0728], ["N", 0.8333, 0.6667, 0.0728], ["N", 0.8333, 0.1667, 0.0728], ["Ga", 0.0, 0.5, 0.1167], ["Ga", 0.1667, 0.8333, 0.1167], ["Ga", 0.0, 0.0, 0.1167], ["Ga", 0.1667, 0.3333, 0.1167], ["Ga", 0.3333, 0.6667, 0.1167], ["Ga", 0.3333, 0.1667, 0.1167], ["Ga", 0.5, 0.5, 0.1167], ["Ga", 0.6667, 0.8333, 0.1167], ["Ga", 0.5, 0.0, 0.1167], ["Ga", 0.6667, 0.3333, 0.1167], ["Ga", 0.8333, 0.6667, 0.1167], ["Ga", 0.8333, 0.1667, 0.1167], ["N", 0.1667, 0.6667, 0.1311], ["N", 0.3333, 1.0, 0.1311], ["N", 0.1667, 0.1667, 0.1311], ["N", 0.3333, 0.5, 0.1311], ["N", 0.5, 0.8333, 0.1311], ["N", 0.5, 0.3333, 0.1311], ["N", 0.6667, 0.6667, 0.1311], ["N", 0.8333, 1.0, 0.1311], ["N", 0.6667, 0.1667, 0.1311], ["N", 0.8333, 0.5, 0.1311], ["N", 0.0, 0.8333, 0.1311], ["N", 1.0, 0.3333, 0.1311], ["Ga", 0.1667, 0.6667, 0.1751], ["Ga", 0.3333, 1.0, 0.1751], ["Ga", 0.1667, 0.1667, 0.1751], ["Ga", 0.3333, 0.5, 0.1751], ["Ga", 0.5, 0.8333, 0.1751], ["Ga", 0.5, 0.3333, 0.1751], ["Ga", 0.6667, 0.6667, 0.1751], ["Ga", 0.8333, 1.0, 0.1751], ["Ga", 0.6667, 0.1667, 0.1751], ["Ga", 0.8333, 0.5, 0.1751], ["Ga", 0.0, 0.8333, 0.1751], ["Ga", 1.0, 0.3333, 0.1751], ["N", 0.0, 0.5, 0.1895], ["N", 0.1667, 0.8333, 0.1895], ["N", 0.0, 0.0, 0.1895], ["N", 0.1667, 0.3333, 0.1895], ["N", 0.3333, 0.6667, 0.1895], ["N", 0.3333, 0.1667, 0.1895], ["N", 0.5, 0.5, 0.1895], ["N", 0.6667, 0.8333, 0.1895], ["N", 0.5, 0.0, 0.1895], ["N", 0.6667, 0.3333, 0.1895], ["N", 0.8333, 0.6667, 0.1895], ["N", 0.8333, 0.1667, 0.1895], ["Ga", 0.0, 0.5, 0.2335], ["Ga", 0.1667, 0.8333, 0.2335], ["Ga", 0.0, 0.0, 0.2335], ["Ga", 0.1667, 0.3333, 0.2335], ["Ga", 0.3333, 0.6667, 0.2335], ["Ga", 0.3333, 0.1667, 0.2335], ["Ga", 0.5, 0.5, 0.2335], ["Ga", 0.6667, 0.8333, 0.2335], ["Ga", 0.5, 0.0, 0.2335], ["Ga", 0.6667, 0.3333, 0.2335], ["Ga", 0.8333, 0.6667, 0.2335], ["Ga", 0.8333, 0.1667, 0.2335], ["N", 0.1667, 0.6667, 0.2479], ["N", 0.3333, 1.0, 0.2479], ["N", 0.1667, 0.1667, 0.2479], ["N", 0.3333, 0.5, 0.2479], ["N", 0.5, 0.8333, 0.2479], ["N", 0.5, 0.3333, 0.2479], ["N", 0.6667, 0.6667, 0.2479], ["N", 0.8333, 1.0, 0.2479], ["N", 0.6667, 0.1667, 0.2479], ["N", 0.8333, 0.5, 0.2479], ["N", 0.0, 0.8333, 0.2479], ["N", 1.0, 0.3333, 0.2479], ["H", 0.3333, 1.0, 0.2708], ["H", 0.1667, 0.1667, 0.2708], ["H", 0.3333, 0.5, 0.2708], ["H", 0.5, 0.8333, 0.2708], ["H", 0.6667, 0.6667, 0.2708], ["H", 0.6667, 0.1667, 0.2708], ["H", 0.8333, 0.5, 0.2708], ["H", 0.0, 0.8333, 0.2708], ["H", 1.0, 0.3333, 0.2708], ["O", 0.1354, 0.805, 0.9556], ["O", 0.1021, 0.2365, 0.7847], ["Hf", 0.8421, 0.8239, 0.8172], ["O", 0.8401, 0.147, 0.6734], ["O", 0.0383, 0.4292, 0.782], ["O", 0.2712, 0.6499, 0.8996], ["Sm", 0.1053, 0.054, 0.7676], ["O", 0.8759, 0.9956, 0.8365], ["Sm", 0.6676, 0.4767, 0.9353], ["O", 0.7848, 0.3738, 0.8553], ["O", 0.6552, 0.8411, 0.6693], ["O", 0.8002, 0.1135, 0.9602], ["O", 0.4118, 0.6626, 0.7271], ["Sm", 0.1499, 0.1895, 0.6961], ["O", 0.0101, 0.1739, 0.9], ["O", 0.5541, 0.1897, 0.7242], ["O", 0.5326, 0.2523, 0.7872], ["O", 0.7348, 0.657, 0.8437], ["O", 0.6813, 0.1185, 0.8361], ["O", 0.0886, 0.2992, 0.9596], ["O", 0.9871, 0.6798, 0.9056], ["O", 0.5472, 0.7457, 0.8938], ["O", 0.4893, 0.4156, 0.8466], ["Sm", 0.0278, 0.6819, 0.6986], ["Hf", 0.6499, 0.9596, 0.8067], ["O", 0.8244, 0.2957, 0.7333], ["O", 0.8114, 0.1448, 0.7871], ["O", 0.4896, 0.9078, 0.7816], ["O", 0.6828, 0.7955, 0.7897], ["O", 0.9546, 0.0764, 0.7329], ["Hf", 0.127, 0.6348, 0.9314], ["O", 0.2144, 0.2111, 0.857], ["O", 0.3258, 0.6057, 0.7839], ["Hf", 0.4073, 0.7972, 0.8696], ["O", 0.9978, 0.6347, 0.8176], ["O", 0.5226, 0.9756, 0.8903], ["O", 0.2916, 0.6477, 0.9586], ["O", 0.1373, 0.3538, 0.7264], ["O", 0.6688, 0.9892, 0.7176], ["Hf", 0.6865, 0.5755, 0.7019], ["Sm", 0.3533, 0.0476, 0.7001], ["O", 0.8594, 0.5693, 0.7363], ["O", 0.9827, 0.9998, 0.6727], ["O", 0.0142, 0.4437, 0.909], ["Sm", 0.8938, 0.6031, 0.8603], ["Hf", 0.5436, 0.6166, 0.859], ["Sm", 0.1452, 0.3964, 0.8807], ["Hf", 0.4011, 0.2463, 0.8163], ["O", 0.317, 0.1814, 0.6705], ["Sm", 0.4407, 0.6092, 0.932], ["O", 0.1399, 0.0221, 0.9072], ["O", 0.7, 0.3363, 0.673], ["O", 0.33, 0.5366, 0.8482], ["Hf", 0.9882, 0.5781, 0.7713], ["O", 0.0153, 0.8576, 0.8484], ["O", 0.6164, 0.8087, 0.9554], ["O", 0.366, 0.873, 0.721], ["O", 0.5389, 0.5214, 0.6732], ["Hf", 0.4116, 0.3056, 0.8838], ["O", 0.181, 0.8577, 0.6732], ["O", 0.3799, 0.4035, 0.7941], ["O", 0.9953, 0.4997, 0.9623], ["O", 0.2415, 0.0558, 0.8044], ["O", 0.2797, 0.8276, 0.8438], ["Hf", 0.8827, 0.3028, 0.9404], ["O", 0.5623, 0.287, 0.9052], ["Hf", 0.0295, 0.0416, 0.8713], ["O", 0.7229, 0.3338, 0.9596], ["O", 0.3446, 0.6786, 0.6702], ["Hf", 0.2134, 0.4275, 0.8068], ["Hf", 0.9826, 0.8394, 0.93], ["O", 0.2908, 0.3606, 0.911], ["Hf", 0.8502, 0.303, 0.8192], ["O", 0.5824, 0.467, 0.7405], ["Hf", 0.9649, 0.2498, 0.7542], ["Hf", 0.3291, 0.762, 0.7585], ["Hf", 0.1516, 0.1815, 0.9364], ["Hf", 0.705, 0.187, 0.6972], ["O", 0.3086, 0.1933, 0.9593], ["O", 0.0394, 0.3569, 0.8371], ["O", 0.5556, 0.5214, 0.898], ["Sm", 0.7163, 0.9595, 0.9179], ["O", 0.8038, 0.415, 0.7888], ["O", 0.1962, 0.3764, 0.6696], ["O", 0.8306, 0.681, 0.9571], ["O", 0.0057, 0.9959, 0.9595], ["O", 0.1316, 0.6094, 0.7326], ["Hf", 0.1519, 0.8513, 0.8177], ["Hf", 0.6219, 0.1815, 0.8758], ["O", 0.9793, 0.8471, 0.7867], ["O", 0.7277, 0.7554, 0.7193], ["Hf", 0.6608, 0.3432, 0.7539], ["O", 0.2195, 0.0869, 0.7283], ["O", 0.7632, 0.1884, 0.9061], ["Sm", 0.5127, 0.5994, 0.765], ["O", 0.552, 0.8044, 0.839], ["O", 0.1713, 0.7769, 0.7762], ["O", 0.864, 0.8842, 0.9021], ["O", 0.8486, 0.658, 0.6725], ["Hf", 0.4958, 0.8337, 0.6958], ["O", 0.5195, 0.0143, 0.6722], ["Hf", 0.8142, 0.9478, 0.7], ["O", 0.4453, 0.1701, 0.8549], ["O", 0.5166, 0.4981, 0.9603], ["O", 0.0484, 0.524, 0.6741], ["Hf", 0.2042, 0.5198, 0.6991]]}, "structure_after_r2scan": {"lattice_angstrom": [[9.567, 5.524, 0.0], [-9.567, 5.524, 0.0], [0.0, 0.0, 44.496]], "sites_fractional": [["Ga", 0.0087, 0.5072, 0.6329], ["Ga", 0.1757, 0.842, 0.6298], ["Ga", 0.9952, 0.996, 0.63], ["Ga", 0.1735, 0.3437, 0.6279], ["Ga", 0.3362, 0.6696, 0.6278], ["Ga", 0.335, 0.1751, 0.6298], ["Ga", 0.5074, 0.5045, 0.6315], ["Ga", 0.6682, 0.835, 0.6282], ["Ga", 0.5069, 0.0073, 0.6289], ["Ga", 0.6732, 0.3387, 0.6329], ["Ga", 0.8406, 0.6701, 0.631], ["Ga", 0.842, 0.1704, 0.6307], ["N", 0.17, 0.6715, 0.6156], ["N", 0.3413, 0.01, 0.6156], ["N", 0.1627, 0.1681, 0.6162], ["N", 0.344, 0.5064, 0.615], ["N", 0.5025, 0.8383, 0.6151], ["N", 0.5071, 0.3381, 0.6166], ["N", 0.6742, 0.6704, 0.6161], ["N", 0.8342, 0.0022, 0.6151], ["N", 0.6751, 0.1739, 0.6167], ["N", 0.84, 0.5029, 0.6174], ["N", 0.0046, 0.836, 0.616], ["N", 0.0039, 0.3406, 0.6162], ["Ga", 0.166, 0.6667, 0.5722], ["Ga", 0.3344, 0.0014, 0.5721], ["Ga", 0.1657, 0.1663, 0.5722], ["Ga", 0.3356, 0.5009, 0.5716], ["Ga", 0.5003, 0.8342, 0.5716], ["Ga", 0.5017, 0.3342, 0.5728], ["Ga", 0.6677, 0.6665, 0.5724], ["Ga", 0.8337, 0.0007, 0.5718], ["Ga", 0.6682, 0.1686, 0.5727], ["Ga", 0.8343, 0.5, 0.5732], ["Ga", 0.0002, 0.8333, 0.5723], ["Ga", 0.9999, 0.3348, 0.5724], ["N", 0.0, 0.5, 0.5578], ["N", 0.1667, 0.8333, 0.5578], ["N", 0.0, 0.0, 0.5578], ["N", 0.1667, 0.3333, 0.5578], ["N", 0.3333, 0.6667, 0.5578], ["N", 0.3333, 0.1667, 0.5578], ["N", 0.5, 0.5, 0.5578], ["N", 0.6667, 0.8333, 0.5578], ["N", 0.5, 0.0, 0.5578], ["N", 0.6667, 0.3333, 0.5578], ["N", 0.8333, 0.6667, 0.5578], ["N", 0.8333, 0.1667, 0.5578], ["Ga", 0.0, 0.5, 0.5138], ["Ga", 0.1667, 0.8333, 0.5138], ["Ga", 0.0, 0.0, 0.5138], ["Ga", 0.1667, 0.3333, 0.5138], ["Ga", 0.3333, 0.6667, 0.5138], ["Ga", 0.3333, 0.1667, 0.5138], ["Ga", 0.5, 0.5, 0.5138], ["Ga", 0.6667, 0.8333, 0.5138], ["Ga", 0.5, 0.0, 0.5138], ["Ga", 0.6667, 0.3333, 0.5138], ["Ga", 0.8333, 0.6667, 0.5138], ["Ga", 0.8333, 0.1667, 0.5138], ["N", 0.1667, 0.6667, 0.4994], ["N", 0.3333, 1.0, 0.4994], ["N", 0.1667, 0.1667, 0.4994], ["N", 0.3333, 0.5, 0.4994], ["N", 0.5, 0.8333, 0.4994], ["N", 0.5, 0.3333, 0.4994], ["N", 0.6667, 0.6667, 0.4994], ["N", 0.8333, 1.0, 0.4994], ["N", 0.6667, 0.1667, 0.4994], ["N", 0.8333, 0.5, 0.4994], ["N", 0.0, 0.8333, 0.4994], ["N", 1.0, 0.3333, 0.4994], ["Ga", 0.1667, 0.6667, 0.4555], ["Ga", 0.3333, 1.0, 0.4555], ["Ga", 0.1667, 0.1667, 0.4555], ["Ga", 0.3333, 0.5, 0.4555], ["Ga", 0.5, 0.8333, 0.4555], ["Ga", 0.5, 0.3333, 0.4555], ["Ga", 0.6667, 0.6667, 0.4555], ["Ga", 0.8333, 1.0, 0.4555], ["Ga", 0.6667, 0.1667, 0.4555], ["Ga", 0.8333, 0.5, 0.4555], ["Ga", 0.0, 0.8333, 0.4555], ["Ga", 1.0, 0.3333, 0.4555], ["N", 0.0, 0.5, 0.4411], ["N", 0.1667, 0.8333, 0.4411], ["N", 0.0, 0.0, 0.4411], ["N", 0.1667, 0.3333, 0.4411], ["N", 0.3333, 0.6667, 0.4411], ["N", 0.3333, 0.1667, 0.4411], ["N", 0.5, 0.5, 0.4411], ["N", 0.6667, 0.8333, 0.4411], ["N", 0.5, 0.0, 0.4411], ["N", 0.6667, 0.3333, 0.4411], ["N", 0.8333, 0.6667, 0.4411], ["N", 0.8333, 0.1667, 0.4411], ["Ga", 0.0, 0.5, 0.3971], ["Ga", 0.1667, 0.8333, 0.3971], ["Ga", 0.0, 0.0, 0.3971], ["Ga", 0.1667, 0.3333, 0.3971], ["Ga", 0.3333, 0.6667, 0.3971], ["Ga", 0.3333, 0.1667, 0.3971], ["Ga", 0.5, 0.5, 0.3971], ["Ga", 0.6667, 0.8333, 0.3971], ["Ga", 0.5, 0.0, 0.3971], ["Ga", 0.6667, 0.3333, 0.3971], ["Ga", 0.8333, 0.6667, 0.3971], ["Ga", 0.8333, 0.1667, 0.3971], ["N", 0.1667, 0.6667, 0.3827], ["N", 0.3333, 1.0, 0.3827], ["N", 0.1667, 0.1667, 0.3827], ["N", 0.3333, 0.5, 0.3827], ["N", 0.5, 0.8333, 0.3827], ["N", 0.5, 0.3333, 0.3827], ["N", 0.6667, 0.6667, 0.3827], ["N", 0.8333, 1.0, 0.3827], ["N", 0.6667, 0.1667, 0.3827], ["N", 0.8333, 0.5, 0.3827], ["N", 0.0, 0.8333, 0.3827], ["N", 1.0, 0.3333, 0.3827], ["H", 0.3333, 1.0, 0.3598], ["H", 0.1667, 0.1667, 0.3598], ["H", 0.3333, 0.5, 0.3598], ["H", 0.5, 0.8333, 0.3598], ["H", 0.6667, 0.6667, 0.3598], ["H", 0.6667, 0.1667, 0.3598], ["H", 0.8333, 0.5, 0.3598], ["H", 0.0, 0.8333, 0.3598], ["H", 1.0, 0.3333, 0.3598], ["Ga", 0.995, 0.4995, 0.0032], ["Ga", 0.1604, 0.8269, 0.9976], ["Ga", 0.9971, 0.9964, 0.0009], ["Ga", 0.1536, 0.3284, 0.9993], ["Ga", 0.323, 0.6605, 0.9997], ["Ga", 0.3294, 0.1687, 0.9992], ["Ga", 0.5004, 0.4934, 0.0011], ["Ga", 0.6593, 0.8254, 0.9964], ["Ga", 0.4949, 0.9952, 0.007], ["Ga", 0.6719, 0.3283, 0.0001], ["Ga", 0.831, 0.6688, 0.9998], ["Ga", 0.827, 0.1508, 0.0014], ["N", 0.1632, 0.6664, 0.0155], ["N", 0.3272, 0.9969, 0.0128], ["N", 0.1615, 0.1661, 0.015], ["N", 0.3284, 0.4939, 0.013], ["N", 0.4938, 0.827, 0.0139], ["N", 0.5024, 0.3266, 0.0144], ["N", 0.6631, 0.6654, 0.0145], ["N", 0.8259, 0.9862, 0.0148], ["N", 0.6638, 0.1596, 0.0154], ["N", 0.8285, 0.501, 0.0153], ["N", 0.0001, 0.8314, 0.0145], ["N", 0.9887, 0.3269, 0.0154], ["Ga", 0.1666, 0.6675, 0.0587], ["Ga", 0.3302, 0.9995, 0.0582], ["Ga", 0.1656, 0.167, 0.0582], ["Ga", 0.3323, 0.4986, 0.0576], ["Ga", 0.5, 0.8307, 0.0585], ["Ga", 0.5006, 0.3325, 0.058], ["Ga", 0.667, 0.6674, 0.0579], ["Ga", 0.8323, 0.9972, 0.0582], ["Ga", 0.6679, 0.1676, 0.0593], ["Ga", 0.8325, 0.501, 0.0586], ["Ga", 1.0, 0.8328, 0.058], ["Ga", 0.9992, 0.3325, 0.0587], ["N", 0.0, 0.5, 0.0728], ["N", 0.1667, 0.8333, 0.0728], ["N", 0.0, 0.0, 0.0728], ["N", 0.1667, 0.3333, 0.0728], ["N", 0.3333, 0.6667, 0.0728], ["N", 0.3333, 0.1667, 0.0728], ["N", 0.5, 0.5, 0.0728], ["N", 0.6667, 0.8333, 0.0728], ["N", 0.5, 0.0, 0.0728], ["N", 0.6667, 0.3333, 0.0728], ["N", 0.8333, 0.6667, 0.0728], ["N", 0.8333, 0.1667, 0.0728], ["Ga", 0.0, 0.5, 0.1167], ["Ga", 0.1667, 0.8333, 0.1167], ["Ga", 0.0, 0.0, 0.1167], ["Ga", 0.1667, 0.3333, 0.1167], ["Ga", 0.3333, 0.6667, 0.1167], ["Ga", 0.3333, 0.1667, 0.1167], ["Ga", 0.5, 0.5, 0.1167], ["Ga", 0.6667, 0.8333, 0.1167], ["Ga", 0.5, 0.0, 0.1167], ["Ga", 0.6667, 0.3333, 0.1167], ["Ga", 0.8333, 0.6667, 0.1167], ["Ga", 0.8333, 0.1667, 0.1167], ["N", 0.1667, 0.6667, 0.1311], ["N", 0.3333, 1.0, 0.1311], ["N", 0.1667, 0.1667, 0.1311], ["N", 0.3333, 0.5, 0.1311], ["N", 0.5, 0.8333, 0.1311], ["N", 0.5, 0.3333, 0.1311], ["N", 0.6667, 0.6667, 0.1311], ["N", 0.8333, 1.0, 0.1311], ["N", 0.6667, 0.1667, 0.1311], ["N", 0.8333, 0.5, 0.1311], ["N", 0.0, 0.8333, 0.1311], ["N", 1.0, 0.3333, 0.1311], ["Ga", 0.1667, 0.6667, 0.1751], ["Ga", 0.3333, 1.0, 0.1751], ["Ga", 0.1667, 0.1667, 0.1751], ["Ga", 0.3333, 0.5, 0.1751], ["Ga", 0.5, 0.8333, 0.1751], ["Ga", 0.5, 0.3333, 0.1751], ["Ga", 0.6667, 0.6667, 0.1751], ["Ga", 0.8333, 1.0, 0.1751], ["Ga", 0.6667, 0.1667, 0.1751], ["Ga", 0.8333, 0.5, 0.1751], ["Ga", 0.0, 0.8333, 0.1751], ["Ga", 1.0, 0.3333, 0.1751], ["N", 0.0, 0.5, 0.1895], ["N", 0.1667, 0.8333, 0.1895], ["N", 0.0, 0.0, 0.1895], ["N", 0.1667, 0.3333, 0.1895], ["N", 0.3333, 0.6667, 0.1895], ["N", 0.3333, 0.1667, 0.1895], ["N", 0.5, 0.5, 0.1895], ["N", 0.6667, 0.8333, 0.1895], ["N", 0.5, 0.0, 0.1895], ["N", 0.6667, 0.3333, 0.1895], ["N", 0.8333, 0.6667, 0.1895], ["N", 0.8333, 0.1667, 0.1895], ["Ga", 0.0, 0.5, 0.2335], ["Ga", 0.1667, 0.8333, 0.2335], ["Ga", 0.0, 0.0, 0.2335], ["Ga", 0.1667, 0.3333, 0.2335], ["Ga", 0.3333, 0.6667, 0.2335], ["Ga", 0.3333, 0.1667, 0.2335], ["Ga", 0.5, 0.5, 0.2335], ["Ga", 0.6667, 0.8333, 0.2335], ["Ga", 0.5, 0.0, 0.2335], ["Ga", 0.6667, 0.3333, 0.2335], ["Ga", 0.8333, 0.6667, 0.2335], ["Ga", 0.8333, 0.1667, 0.2335], ["N", 0.1667, 0.6667, 0.2479], ["N", 0.3333, 1.0, 0.2479], ["N", 0.1667, 0.1667, 0.2479], ["N", 0.3333, 0.5, 0.2479], ["N", 0.5, 0.8333, 0.2479], ["N", 0.5, 0.3333, 0.2479], ["N", 0.6667, 0.6667, 0.2479], ["N", 0.8333, 1.0, 0.2479], ["N", 0.6667, 0.1667, 0.2479], ["N", 0.8333, 0.5, 0.2479], ["N", 0.0, 0.8333, 0.2479], ["N", 1.0, 0.3333, 0.2479], ["H", 0.3333, 1.0, 0.2708], ["H", 0.1667, 0.1667, 0.2708], ["H", 0.3333, 0.5, 0.2708], ["H", 0.5, 0.8333, 0.2708], ["H", 0.6667, 0.6667, 0.2708], ["H", 0.6667, 0.1667, 0.2708], ["H", 0.8333, 0.5, 0.2708], ["H", 0.0, 0.8333, 0.2708], ["H", 1.0, 0.3333, 0.2708], ["O", 0.1428, 0.8059, 0.956], ["O", 0.106, 0.2284, 0.7829], ["Hf", 0.8455, 0.8204, 0.8179], ["O", 0.8536, 0.1657, 0.6721], ["O", 0.0404, 0.4203, 0.7816], ["O", 0.2741, 0.6488, 0.8993], ["Sm", 0.0984, 0.0329, 0.7667], ["O", 0.8852, 0.9943, 0.8373], ["Sm", 0.6829, 0.48, 0.9339], ["O", 0.7872, 0.3599, 0.855], ["O", 0.6514, 0.8323, 0.6694], ["O", 0.8089, 0.1148, 0.9608], ["O", 0.4128, 0.6619, 0.7254], ["Sm", 0.128, 0.1765, 0.6935], ["O", 0.0069, 0.16, 0.9007], ["O", 0.5621, 0.1777, 0.7259], ["O", 0.5375, 0.2439, 0.7874], ["O", 0.7338, 0.6486, 0.8417], ["O", 0.6839, 0.1069, 0.836], ["O", 0.0974, 0.302, 0.9591], ["O", 0.9889, 0.6761, 0.9072], ["O", 0.5523, 0.7384, 0.8925], ["O", 0.4917, 0.4068, 0.8456], ["Sm", 0.0476, 0.7181, 0.7022], ["Hf", 0.6508, 0.9525, 0.8054], ["O", 0.8295, 0.2902, 0.7328], ["O", 0.8122, 0.1362, 0.7863], ["O", 0.4927, 0.9018, 0.7797], ["O", 0.6968, 0.8018, 0.7884], ["O", 0.9442, 0.0642, 0.7321], ["Hf", 0.131, 0.6338, 0.9316], ["O", 0.2174, 0.2016, 0.8569], ["O", 0.3289, 0.597, 0.782], ["Hf", 0.415, 0.793, 0.8693], ["O", 0.0112, 0.6256, 0.819], ["O", 0.5305, 0.9701, 0.89], ["O", 0.2926, 0.6481, 0.9591], ["O", 0.1335, 0.3478, 0.725], ["O", 0.6686, 0.9796, 0.7161], ["Hf", 0.686, 0.5409, 0.6991], ["Sm", 0.3624, 0.0569, 0.6994], ["O", 0.8574, 0.5562, 0.7381], ["O", 0.96, 0.9757, 0.6716], ["O", 0.0143, 0.444, 0.9091], ["Sm", 0.8933, 0.5924, 0.8608], ["Hf", 0.5438, 0.6073, 0.8575], ["Sm", 0.1457, 0.3899, 0.8801], ["Hf", 0.4037, 0.237, 0.8156], ["O", 0.3155, 0.1894, 0.67], ["Sm", 0.4422, 0.6031, 0.932], ["O", 0.1473, 0.0187, 0.9079], ["O", 0.6896, 0.3404, 0.6754], ["O", 0.3325, 0.5289, 0.8468], ["Hf", 0.991, 0.5707, 0.7719], ["O", 0.0203, 0.8518, 0.8482], ["O", 0.6202, 0.8066, 0.956], ["O", 0.353, 0.8615, 0.7194], ["O", 0.5421, 0.5134, 0.6719], ["Hf", 0.416, 0.2974, 0.883], ["O", 0.1963, 0.8652, 0.67], ["O", 0.3814, 0.3919, 0.793], ["O", 0.9967, 0.4997, 0.9624], ["O", 0.2447, 0.0455, 0.8037], ["O", 0.293, 0.8284, 0.8431], ["Hf", 0.8858, 0.3013, 0.9408], ["O", 0.5657, 0.279, 0.9047], ["Hf", 0.0349, 0.0333, 0.8712], ["O", 0.7248, 0.3271, 0.9602], ["O", 0.3418, 0.6739, 0.6692], ["Hf", 0.2185, 0.4201, 0.8051], ["Hf", 0.9907, 0.8385, 0.9307], ["O", 0.2946, 0.3505, 0.9108], ["Hf", 0.8533, 0.2909, 0.819], ["O", 0.5782, 0.4431, 0.738], ["Hf", 0.968, 0.2429, 0.7539], ["Hf", 0.3301, 0.7546, 0.7579], ["Hf", 0.156, 0.1775, 0.9364], ["Hf", 0.7118, 0.1825, 0.6973], ["O", 0.3099, 0.1866, 0.9598], ["O", 0.0424, 0.3429, 0.8355], ["O", 0.5576, 0.513, 0.8965], ["Sm", 0.7285, 0.9601, 0.917], ["O", 0.8084, 0.4074, 0.79], ["O", 0.1878, 0.3769, 0.6683], ["O", 0.8394, 0.6865, 0.9584], ["O", 0.0057, 0.9948, 0.9595], ["O", 0.1303, 0.6026, 0.7334], ["Hf", 0.1576, 0.8425, 0.8181], ["Hf", 0.6251, 0.1742, 0.8752], ["O", 0.974, 0.8236, 0.7874], ["O", 0.7192, 0.724, 0.72], ["Hf", 0.6691, 0.3359, 0.7544], ["O", 0.1719, 0.0195, 0.7229], ["O", 0.768, 0.1896, 0.9065], ["Sm", 0.5271, 0.5985, 0.7616], ["O", 0.5542, 0.7953, 0.8377], ["O", 0.1748, 0.7712, 0.7763], ["O", 0.8709, 0.8707, 0.9011], ["O", 0.8559, 0.6604, 0.6729], ["Hf", 0.4891, 0.8301, 0.6945], ["O", 0.5254, 0.0155, 0.6713], ["Hf", 0.8015, 0.9145, 0.7022], ["O", 0.45, 0.1627, 0.8542], ["O", 0.526, 0.4929, 0.9607], ["O", 0.0485, 0.5369, 0.6747], ["Hf", 0.1968, 0.5177, 0.6984]]}, "definitions": "The barrier for holes is the channel's valence edge less the insulator's, and that for electrons is the insulator's conduction edge less the channel's. By our own rule, the glass's valence edge passes over one filled level for every 20 anions, which in oxides usually puts it 0.2 to 0.7 eV under the highest, and with nitrogen can put it further. Its conduction edge passes over up to as many empty levels that are spread over fewer than ten atoms.", "run_times": ["r²SCAN and HSE06 on the channel's crystal in our DFT code (4 atoms): 11 s on 16 vCPUs (Intel Xeon).", "melt, quench and vibrations of the glass with PET-MAD, 6 runs (97 atoms): 1,700 to 1,896 s each on 4 vCPUs (AMD EPYC).", "r²SCAN relaxation of the glass in our DFT code, 6 runs (97 atoms): 146 to 876 s each on 16 vCPUs (AMD EPYC, Intel Xeon).", "levels of the glass in our DFT code, once with HSE06 and twice with dielectric-dependent PBE0, 6 runs (97 atoms): 410 to 712 s each on 16 vCPUs (AMD EPYC, Intel Xeon).", "melt and quench of the insulator on the channel with PET-MAD, 10 runs (274 atoms): 777 to 2,277 s each on 16 vCPUs (AMD EPYC, Intel Xeon).", "r²SCAN relaxation of the stack in our DFT code, 10 runs (364 atoms): 471 to 850 s each on 16 vCPUs (AMD EPYC, Intel Xeon)."]}